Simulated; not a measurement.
{"formula": "Na3Li2Co3N3", "space_group": "P-62m", "property": "magnetic ordering temperature, exchange couplings and magnons", "method": {"name": "r²SCAN linear response, with a classical Monte Carlo", "program": "The DFT code and UppASD 6.0.2", "known_error": "On insulators it came within a fifth of the measured ordering temperature for 10 of 16 in our first test, but within a quarter for only 3 of 11 in a second, where it gave 0.5 to 5 times the measured one."}, "notes": ["The spins are turned slightly, with all the electrons free to relax, and the energy is mapped on E = −Σ J e·e over pairs of unit vectors, so a positive J favours parallel spins.", "The response is on a k-mesh of 125 points, with 232 empty bands and a smearing of 0.05 eV.", "The Curie–Weiss temperature is much rougher than an ordering temperature, and can have the wrong sign where couplings compete.", "A coupling's neighbours are the number of such pairs that an atom of its first site has, on average.", "With the same couplings, quantum spins S would have mean-field and Curie–Weiss temperatures (S + 1)/S times as large as these classical ones.", "The remaining notes are on the crystal's structure and ground state.", "r²SCAN can choose the wrong magnetic order, or give one to a crystal that really has none."], "caution": "Some of these results are doubtful; see the notes after them.", "structure": {"cell": {"a": 7.195, "c": 3.499}, "sites": [["Na", "3f", 0.2588, 0, 0], ["Li", "2c", "1/3", "2/3", 0], ["Co", "3g", 0.606, 0, 0.5], ["N", "3f", 0.6042, 0, 0]], "relaxed_in": "r²SCAN", "starting_structure": "a calculated one, made by putting other elements into a structure from the Materials Project or the Crystallography Open Database and relaxing it with the learned potential PET-OMat"}, "values": {"neel_temperature_K": null, "mean_field_temperature_K": 1350, "curie_weiss_temperature_K": -711, "model_keeps_the_order": true, "magnon_bandwidth_meV": 524, "fastest_magnon_speed_km_per_s": 220, "slowest_magnon_speed_km_per_s": 49, "mean_spins_with_what_they_induce_μB": {"Co": 1.71}, "chief_couplings": [{"pair": "Co–Co", "distance_Å": 3.5, "neighbours": 2, "spins": "opposed", "J_meV": -151.9}, {"pair": "Co–Co", "distance_Å": 3.83, "neighbours": 1.33, "spins": "parallel", "J_meV": 29.9}, {"pair": "Co–Co", "distance_Å": 3.83, "neighbours": 2.67, "spins": "opposed", "J_meV": -0.1}, {"pair": "Co–Co", "distance_Å": 4.91, "neighbours": 1.33, "spins": "opposed", "J_meV": -3.0}, {"pair": "Co–Co", "distance_Å": 4.91, "neighbours": 0.667, "spins": "parallel", "J_meV": -1.5}, {"pair": "Co–Co", "distance_Å": 5.19, "neighbours": 2.67, "spins": "opposed", "J_meV": 10.6}, {"pair": "Co–Co", "distance_Å": 5.19, "neighbours": 5.33, "spins": "parallel", "J_meV": 3.9}, {"pair": "Co–Co", "distance_Å": 7.0, "neighbours": 2, "spins": "parallel", "J_meV": 15.8}, {"pair": "Co–Co", "distance_Å": 7.55, "neighbours": 0.667, "spins": "parallel", "J_meV": 8.4}, {"pair": "Co–Co", "distance_Å": 7.55, "neighbours": 1.33, "spins": "parallel", "J_meV": -0.1}]}, "ground_state": {"method": "r²SCAN", "program": "dft", "energy_above_hull_meV_per_atom": 0, "magnetic_order": "antiferromagnetic"}, "notes_on_the_results": {"notes": ["In this calculation it has a gap of only 0.10 eV. That is judged on a k-mesh, between whose points so narrow a gap may close.", "All of one atom's couplings add up to: Co +376 meV. In such a sum each counts as positive where it favours this order. The model fades them out between 7 and 14 Å, and each sum is of the faded ones, though the chief couplings are given whole. Pairs that the crystal's symmetry relates have different couplings in this order, which no Heisenberg model on a rigid lattice would give. One cause may be that the order strains the cell, so that the pairs' lengths differ from those listed by up to 0.05 Å. The couplings are therefore averaged for all but the magnons, and then add up to: Co +350 meV. In the model, parallel spins lie 267 meV per spin above this order, with the structure held.", "This order isn't quite stable in the model, but cooling it in UppASD finds nothing that is lower by a thousandth of its energy.", "In a classical Monte Carlo (UppASD) it orders at 314 K, against 1350 K in mean field. In two directions or three the order has next to no stiffness against a slow twist, since its couplings are weak there, or cancel. The Monte Carlo's figure then rests on what little holds the order together, and on the shape of the sample that was simulated, so it isn't given as a value. Whether and where the real crystal orders would also depend on quantum fluctuations and on the anisotropy, which is left out.", "The magnons are from linear spin-wave theory without anisotropy. The highest magnons lie above this calculation's gap of about 0.10 eV, though the theory assumes that they lie far below the electrons' own excitations. So their bandwidth may be far too high.", "The remaining notes are on the crystal's structure and ground state.", "In its magnetic order, a distortion strains the crystal by up to 0.7% and shifts atoms by up to 0.03 Å, which is averaged out in the structure that is given.", "Calculated moments can open a gap as narrow as this crystal's in one that is really a metal, as r²SCAN's do in TaSe₂, though a real gap may also be wider."]}, "run_times": {"this_property": ["r²SCAN single point (22 atoms, 72 k-points, spin-polarised, light settings): 6 s on 16 vCPUs (AMD EPYC).", "r²SCAN single point with exchange couplings (22 atoms, 5×5×5 k-mesh, spin-polarised): 26 min on 16 vCPUs (Intel Xeon).", "UppASD, classical Heisenberg Monte Carlo temperature scan with the model's ground state and spin waves (6 spins and 636 couplings per cell, supercells of some thousands of spins): 29 s on 16 vCPUs (AMD EPYC).", "Together these used 7.1 vCPU-hours."]}}